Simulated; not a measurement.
{"formula": "Dy2Sb5", "space_group": "P2_1/m", "property": "Bader charges", "method": {"name": "r²SCAN+rVV10, with Bader's analysis of the density", "program": "our DFT code", "known_error": "In our tests on ten compounds of lanthanides with 4f in the core, our DFT code's charge on the lanthanide was 0.03 to 0.08 e higher than VASP's, and no other element's differed by more."}, "notes": ["Sites are numbered by element in the order of the structure's list, and are given only where an element's atoms differ by 0.05 e or more.", "A Bader charge is not an oxidation state: in a salt it's usually smaller, and in an alloy it also counts how the atoms share the space.", "Our own script averages the atoms' charges, and gives any maximum of the density on a bond between two like atoms of a non-metal or metalloid to those atoms.", "Electrons between the atoms, as in an electride, count as an atom's unless the density has a maximum there.", "The values leave out spin–orbit coupling.", "The remaining notes are on the crystal's structure and ground state.", "Dy is calculated as trivalent, with its 4f electrons held in the core, so their moment and levels are left out. Its PAW file is pslibrary's, regenerated with an added f projector that was set by agreement with VASP.", "The ground state's values with spin–orbit coupling are our DFT code's without it, plus the changes that VASP finds in r²SCAN, since our DFT code can't add it with our PAW files that hold 4f electrons in the core."], "structure": {"cell": {"a": 13.093, "b": 4.187, "c": 14.663, "beta": 102.5}, "sites": [["Dy", "2e", 0.0475, 0.25, 0.3626], ["Dy", "2e", 0.3313, 0.25, 0.5777], ["Dy", "2e", 0.3385, 0.25, 0.8547], ["Dy", "2e", 0.608, 0.25, 0.7715], ["Sb", "2e", 0.0284, 0.25, 0.0997], ["Sb", "2e", 0.1389, 0.25, 0.6765], ["Sb", "2e", 0.2792, 0.25, 0.0589], ["Sb", "2e", 0.287, 0.25, 0.3487], ["Sb", "2e", 0.5747, 0.25, 0.2654], ["Sb", "2e", 0.5757, 0.25, 0.5521], ["Sb", "2e", 0.5805, 0.25, 0.9754], ["Sb", "2e", 0.8469, 0.25, 0.1752], ["Sb", "2e", 0.8571, 0.25, 0.4809], ["Sb", "2e", 0.8606, 0.25, 0.7786]], "relaxed_in": "r²SCAN+rVV10", "starting_structure": "a calculated one from the Materials Project"}, "values": {"mean_charges_e": {"Dy": 1.56, "Sb": -0.63}, "charges_of_unlike_sites_e": {"Sb1": 0.06, "Sb2": -0.44, "Sb3": -0.45, "Sb4": -0.6, "Sb5": -1.51, "Sb6": -0.57, "Sb7": -0.61, "Sb8": -0.55, "Sb9": -1.1, "Sb10": -0.49}, "mean_basin_volumes_Å3": {"Dy": 17.8, "Sb": 32.1}}, "ground_state": {"method": "r²SCAN+rVV10", "program": "our DFT code", "energy_above_hull_meV_per_atom": 13, "magnetic_order_without_4f_moments": "none"}, "run_times": {"this_property": ["Our DFT code, r²SCAN+rVV10 single point with Bader charges (28 atoms, 120 k-points): 64 s on 16 vCPUs (AMD EPYC)."]}}